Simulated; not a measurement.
{"material": "amorphous Bi₆₁Al₃₂Ta₇ oxide", "nominal_atomic_percent": {"Al": 12.45, "Bi": 23.74, "O": 61.09, "Ta": 2.72}, "how_its_cells_were_made": "The learned potential PET-MAD-S 1.6 cooled 6 melts of about 100 atoms (starting temperature 3500 to 4100 K) at 77 to 89 K/ps, with its pressure corrected to DFT's, to 45% of their starting temperature, and then to 300 K in a few ps. VASP, in r²SCAN+rVV10 without spin, then relaxed each glass's atoms and volume at 0 K. Springs kept the hot anions from pairing. So fast a quench leaves more disorder than a real glass has, and the composition may really crystallise or unmix.", "cell": "Number 2 of 6. One cell's values scatter about the glass's.", "atoms_in_the_cell": {"Al": 12, "Bi": 23, "O": 60, "Ta": 3}, "structure": {"method": "A learned potential's quench, last relaxed in r²SCAN+rVV10 by our DFT code.", "cubic_cell_side_angstrom": 11.473, "positions_angstrom": {"Al": [[8.56, 9.74, 0.65], [11.06, 8.43, 10.24], [5.24, 4.5, 11.03], [2.19, 8.78, 0.02], [6.02, 3.91, 8.28], [2.63, 1.22, 1.07], [0.63, 5.94, 0.42], [1.29, 10.66, 9.28], [7.45, 9.67, 9.18], [3.05, 4.16, 1.54], [11.43, 5.61, 8.93], [6.01, 4.06, 2.51]], "Bi": [[0.21, 3.87, 3.93], [2.1, 2.56, 9.92], [4.36, 10.76, 10.06], [5.74, 7.94, 11.18], [11.12, 11.47, 0.72], [3.68, 6.77, 3.17], [4.19, 9.64, 6.28], [6.83, 8.82, 3.48], [2.94, 4.18, 6.27], [8.49, 5.17, 5.03], [1.31, 7.32, 5.9], [1.78, 0.95, 6.7], [9.94, 3.15, 10.36], [8.3, 5.89, 1.05], [8.54, 1.57, 2.62], [9.74, 2.14, 6.88], [4.26, 1.66, 3.82], [10.6, 7.62, 3.09], [6.89, 1.52, 10.7], [5.59, 6.58, 6.5], [3.25, 6.47, 9.17], [10.84, 11.05, 4.29], [9.0, 8.53, 6.45]], "O": [[6.39, 4.54, 0.85], [5.73, 7.21, 2.86], [10.69, 1.27, 2.98], [8.29, 8.22, 8.64], [5.85, 3.3, 9.91], [1.42, 2.68, 5.41], [8.23, 7.6, 4.51], [4.62, 4.88, 7.83], [2.94, 10.64, 8.56], [5.85, 2.29, 2.64], [10.44, 6.94, 9.57], [8.78, 11.06, 1.83], [3.59, 4.05, 11.36], [1.13, 6.11, 7.76], [0.85, 0.86, 8.86], [10.12, 9.33, 11.42], [7.71, 10.75, 7.85], [6.49, 2.62, 7.24], [0.21, 9.37, 8.91], [10.18, 5.67, 3.89], [11.09, 0.68, 6.19], [0.92, 7.61, 11.22], [5.98, 8.68, 5.85], [4.4, 3.3, 5.03], [1.27, 5.46, 4.88], [9.91, 3.4, 5.16], [8.42, 1.97, 9.37], [2.81, 2.52, 7.82], [5.75, 0.59, 8.96], [10.87, 8.12, 5.47], [8.81, 2.35, 0.71], [5.1, 6.11, 10.32], [10.04, 4.59, 8.52], [0.36, 10.23, 2.27], [4.11, 7.61, 7.61], [2.94, 2.53, 2.23], [7.52, 4.48, 3.27], [3.47, 8.32, 10.39], [5.37, 0.07, 6.03], [8.82, 4.88, 10.68], [7.61, 10.38, 10.79], [10.6, 6.25, 1.27], [1.53, 10.38, 11.04], [3.95, 6.34, 5.23], [9.12, 6.55, 7.06], [2.92, 8.74, 1.57], [5.8, 9.06, 9.34], [1.26, 8.07, 3.55], [3.5, 1.25, 10.97], [2.94, 11.35, 2.12], [1.73, 5.28, 1.61], [8.21, 1.06, 5.93], [7.92, 8.41, 1.61], [7.66, 7.0, 10.69], [3.71, 9.33, 4.16], [0.63, 4.94, 10.42], [1.05, 1.66, 0.46], [7.21, 5.2, 8.34], [4.37, 4.77, 2.56], [1.43, 10.84, 4.59]], "Ta": [[6.7, 0.74, 7.13], [8.61, 6.24, 9.01], [2.22, 9.81, 3.04]]}}, "density": {"method": "The volume that VASP's r²SCAN+rVV10 gave after the learned potential's quench.", "known_error": "It was 4% from the measured density (root mean square) in 45 oxide glasses and dense films.", "g_per_cm3": 7.29}, "thermal_conductivity": {"method": "Calculated by the harmonic theory of Allen and Feldman, in r²SCAN+rVV10 without spin, by our plane-wave PAW DFT code. That relaxed the cell's atoms again at its volume, to 0.003 eV/Å, and found its force constants by perturbation theory, at 500 eV and Γ. They were interpolated to 4×4×4 wavevectors, with the long-ranged forces of the Born charges. A mode's diffusivity sums its couplings to the others by the heat flux, and we gave that sum's delta function a Gaussian's standard deviation of 0.99 meV, which is four spacings of the lower half of the modes. The modes have Bose–Einstein statistics, and the structure is frozen at every temperature. Anharmonicity, the long free paths of sound waves, any electrons' heat and a film's interfaces are left out.", "known_error": "It usually reads low, and it failed its check on films. For about 55 bulk oxide glasses at room temperature, it gave a median 0.8 of the measured value, and 0.65 to 1.1 for eight in ten. About a quarter of those were measured as diffusivities, which we multiplied by our own heat capacities. For 19 oxide and nitride films the median was 0.8 too, but that range was 0.5 to 1.6, and it predicted the changes between one laboratory's films no better than assuming none. In–Zn and In–Ga–Zn oxides read 0.45 to 0.75, and no oxide of Hf or Zr could be checked. Other temperatures are nearly unchecked, and the cold values can be much lower still, as Si₃N₄'s was at 100 K.", "at_300_k_w_per_m_k": 0.562, "along_x_y_and_z_at_300_k_w_per_m_k": [0.545, 0.576, 0.563], "by_temperature_w_per_m_k": {"100 K": 0.296, "150 K": 0.399, "200 K": 0.473, "250 K": 0.525, "300 K": 0.562, "400 K": 0.607, "500 K": 0.633, "600 K": 0.648}}, "dielectric_response": {"method": "Perturbation theory in r²SCAN+rVV10 by our DFT code, on a shifted 2×2×2 mesh, with the ions' part from the harmonic modes at Γ. One soft mode can dominate that part in a cell.", "known_error": "These weren't themselves checked against measurements. In 356 oxide cells both constants were a median 2% above those of a method in VASP, whose static constant erred by about 25% against measured oxides. That one was 1.6 to 1.8 times too high for five of nine films with much La or Zr, and only 0.4 to 0.6 of the four highest measured constants, those of Nb₂O₅, SrTa₂O₆, LaLuO₃ and a bismuth borate.", "electronic_dielectric_constant": 4.53, "static_dielectric_constant": 21.3, "mean_born_charges_e": {"Al": 2.88, "Bi": 3.9, "O": -2.37, "Ta": 6.1}}, "run_times": ["r²SCAN+rVV10 relaxation, perturbation theory with a field and Allen–Feldman sums in our DFT code (98 atoms): 641 s on 16 vCPUs (AMD EPYC)."]}